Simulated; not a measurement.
{"formula": "C16H10BrNO3", "space_group": "P-1", "property": "effective masses", "method": {"name": "r²SCAN+rVV10 without spin–orbit coupling or phonons, as the bare bands' conductivity masses, averaged over each edge's carriers at 300 K", "program": "The DFT code and BoltzTraP2 26.3.1"}, "notes": ["A carrier's mass is the harmonic mean over directions.", "The distance to the next band is the least at one k-point, among the states within 0.1 eV of the edge.", "Coordinates of k are in the reciprocal axes of the conventional cell.", "The remaining notes are on the crystal's structure and ground state.", "In a crystal of molecules, the gap in r²SCAN+rVV10 was typically 35 to 45% narrower than by G₀W₀ in our tests."], "caution": "Some of these results are doubtful; see the notes after them.", "values": {"electron_mass_mₑ": 2.5, "electron_masses_by_direction_mₑ": {"at 3° from a": 1.0, "at 16° from the normal to the ac plane": 7.0, "at 19° from c": 11}, "electron_density_of_states_mass_mₑ": 2.7, "effective_density_of_conduction_states_at_300_K_per_cm3": 1.1e+20, "conduction_bottom_at": "zone-boundary point k = (0.5, 0, 0)", "distance_to_the_next_conduction_band_eV": 0.08, "hole_mass_mₑ": 4.8, "hole_masses_by_direction_mₑ": {"at 23° from [111]": 2.9, "at 17° from b": 4.8, "at 23° from [10−1]": 15}, "hole_density_of_states_mass_mₑ": 4.7, "effective_density_of_valence_states_at_300_K_per_cm3": 2.6e+20, "valence_top_at": "zone-boundary point k = (0, 0.5, −0.5)", "distance_to_the_next_valence_band_eV": 0.11}, "structure": {"cell": {"a": 5.63, "b": 7.844, "c": 14.448, "alpha": 96.38, "beta": 99.61, "gamma": 91.53}, "sites": [["C", "2i", 0.0197, 0.2472, 0.4124], ["C", "2i", 0.0312, 0.127, 0.8669], ["C", "2i", 0.0678, 0.3472, 0.2368], ["C", "2i", 0.0822, 0.4016, 0.1446], ["C", "2i", 0.0858, 0.2643, 0.701], ["C", "2i", 0.1232, 0.8285, 0.2932], ["C", "2i", 0.1243, 0.6497, 0.9272], ["C", "2i", 0.1417, 0.7401, 0.7501], ["C", "2i", 0.1517, 0.8984, 0.2115], ["C", "2i", 0.1677, 0.7905, 0.6627], ["C", "2i", 0.2316, 0.3346, 0.4012], ["C", "2i", 0.2418, 0.2229, 0.8629], ["C", "2i", 0.2548, 0.3834, 0.3143], ["C", "2i", 0.2679, 0.2892, 0.779], ["C", "2i", 0.3184, 0.7355, 0.9077], ["C", "2i", 0.4565, 0.2014, 0.0244], ["H", "2i", 0.0018, 0.2063, 0.4802], ["H", "2i", 0.0074, 0.0725, 0.9301], ["H", "2i", 0.1065, 0.3189, 0.637], ["H", "2i", 0.122, 0.6171, 0.9979], ["H", "2i", 0.3132, 0.973, 0.2069], ["H", "2i", 0.3315, 0.8598, 0.6555], ["H", "2i", 0.3776, 0.3621, 0.4607], ["H", "2i", 0.4166, 0.4513, 0.3038], ["H", "2i", 0.4322, 0.3625, 0.7765], ["H", "2i", 0.4378, 0.6554, 0.0733], ["O", "2i", 0.2589, 0.4863, 0.1298], ["O", "2i", 0.3128, 0.1024, 0.0482], ["O", "2i", 0.3318, 0.7799, 0.8216], ["N", "2i", 0.4318, 0.2618, 0.939], ["Br", "2i", 0.3718, 0.8623, 0.4014]], "relaxed_in": "r²SCAN+rVV10", "starting_structure": "a measured one from the Crystallography Open Database"}, "ground_state": {"method": "r²SCAN+rVV10", "program": "dft", "energy_above_hull_meV_per_atom": 275, "magnetic_order": "none"}, "notes_on_the_results": {"on_the_method": {"known_error": "We have no test on crystals of molecules or on bands as narrow as its holes', whose masses depend strongly on the functional, and whose real carriers often hop as small polarons."}}, "run_times": {"this_property": ["r²SCAN+rVV10 single point with band energies, 5 runs (62 atoms, 18 k-points): from 60 s (bands at 259 k-points) to 1.8 min (bands at 320 k-points) on 16 vCPUs (Intel Xeon), summing to 6.5 min.", "BoltzTraP2, band interpolation and Boltzmann transport (62 atoms, 4 bands, 571 irreducible k-points): 4 s on 4 vCPUs (AMD EPYC).", "Together these used 1.8 vCPU-hours."]}}